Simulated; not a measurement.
{"property": "hyperfine couplings of a paramagnetic defect, as ESR and ENDOR would see them", "host": "β-Si₃N₄", "formula": "Si3N4", "defect": "an interstitial Rh", "symbol": "Rh_i", "charge": 1, "spin_S": "1", "method": "Every coupling is calculated by DFT, and not measured, in the plane-wave PAW program VASP 6.6.1 (a patched build), with the tensors as in Szász, Hornos, Marsman and Gali (Phys. Rev. B 88, 075202). Each is under its method's name: the screened hybrid HSE06; DD-PBE0, an unscreened hybrid with a share of 1/ε∞ = 0.248 of exact exchange (with ε∞ from r²SCAN in our DFT code); the meta-GGA r²SCAN; or the GGA PBEsol. With less exact exchange a trapped carrier tends to spread further. The cell has 168 sites, on r²SCAN's lattice from our DFT code, with the Γ point alone, a cutoff of 400 eV and the PAW files N, Rh_sv_GW and Si_GW. The starting structure and the spin came from an earlier search over sites, shapes and spins, in r²SCAN and HSE06 in our DFT code. HSE06 relaxed it at that spin, aiming at forces under 0.05 eV/Å. Each method was then made self-consistent at that one structure and spin, from HSE06's orbitals. The contact term includes VASP's perturbative term for the core's polarisation at N and Rh, which VASP finds with a GGA's potential in every method. It leaves out the frozen core's polarisation at Si. No zero-field splitting is given, since this method can't give one for spins on heavier atoms or on separate anions. The calculation is scalar-relativistic, with no spin–orbit coupling, and so has no g shift and no orbital term. It has no vibrations either. Nuclear spins, moments and abundances are from EasySpin's table, after Stone (IAEA INDC(NDS)-0658 and 0650).", "lab_check": "For transition-metal guests' own nuclei, the method missed its check against 28 measured couplings: HSE06's median error in a coupling's size was 39%, with 8 within 30%. DD-PBE0's was 39%, r²SCAN's 51% and PBEsol's 48%. Even the 16 d³ and d⁵ ions of V to Fe, which have little orbital moment, were all too small in size in HSE06, by 30 to 57%. The 5 d⁷ and d⁸ ions of Co, Ni and Cu, whose orbital term is left out, were all too large, by 15 to 216%. For nuclei other than transition-metal guests' own, the method passed its check against 73 measured couplings of 45 centres: HSE06's median error in a coupling's size was 7%, with 65 within 30%. DD-PBE0's was 7%, r²SCAN's 10% and PBEsol's 19%. HSE06's median error in 16 measured quadrupole couplings' sizes was 8%, and 58 of 71 centres had the point group of their source's model. Signs weren't checked, and many of the measured values were read from abstracts or from others' tables. Another 8 measured centres have no finished calculation.", "known_error": "In tests in HSE06 on a few centres, the largest coupling of the atom with the most spin changed by up to 7% in a cell twice as large (5 centres, in SiC, AlN, Si₃N₄ and HfO₂), by up to 3% with a higher cutoff and finer grids (9 centres), and by under 1% when relaxed further (10). In the first two of those tests, weaker couplings changed by up to 11% and 6%. All of those were at the Γ point. For five more centres in smaller cells of InGaZnO₄, In₂O₃ and ZnO, three of them at a mean-value point, the higher cutoff and finer grids changed none by over 4%. In narrower gaps the spin reaches further, and the errors are larger: for Se⁺ in Si, in PBEsol, 512 sites on a mesh changed the nearest Si's coupling by about 20%, and a weaker one by over a factor of two. Each PAW file was tested on a few small radicals or free ions, against all-electron X2C in PySCF in the same functional, with the coupling's operator by our own code. Each isotope below has VASP's error in a for the worst test with s-like spin, and for the worst with pure p or d spin, whose a comes from polarisation alone, where there was such a test. Those errors are percentages of the all-electron HSE06 value, and a positive one lies on the side away from zero. With p or d spin, much of r²SCAN's and PBEsol's difference from HSE06 in a is this error in the core's treatment, so b and the atoms' spins compare the functionals more fairly. The field gradients weren't tested in that way. Quadrupole couplings of B, Zn, Ga, Ge and In may be somewhat off. Searching 47 defects again, with three times the random moves, found a state that was over 0.1 eV lower at 5 of their 154 stable charges (3%), all in oxides.", "definitions": "Couplings are for H = S·A·I, with the state's whole spin S, and include the sign of the isotope's magnetic moment. The isotropic part a is the contact term. The axial part b is half of the dipolar principal value of largest size, so an axial tensor has a + 2b along its axis and a − b across it. At g = 2, 28.0 MHz splits a line by 1 mT. Vzz is the electric field gradient's principal value of largest size, and η is |Vxx − Vyy|/|Vzz|. In the methods other than HSE06, b and Vzz are from the principal values whose axes lie nearest to HSE06's. An atom's spin is the net spin, in electrons, of all the space that is nearer to it than to any other atom, so a vacancy's is shared among its neighbours. The parts by angular momentum are those within its PAW sphere, which misses much of a diffuse orbital and can take in some of a neighbour's. Places are in Å from the defect's middle. They and the axes are in the Cartesian frame of the primitive cell below. A small v is a vacancy.", "notes": ["Spin lies in the d shell of Rh. Except in high-spin d⁵ and octahedral d³, the missing orbital term can change its couplings by up to a factor of three, or even their sign.", "A list of an atom's neighbours stops at twelve, so more can lie within its range of lengths."], "structure_in_HSE06": {"in_words": "One Rh lies between the sites, with 6 N at 2.46 Å and 6 Si at 2.81 Å.", "atoms_as_element_x_y_z_spin": ["Rh 0.00 0.00 0.00 1.64"]}, "spin_on_all_atoms_by_element": {"HSE06": {"N": 0.36, "Rh": 1.64, "Si": 0.0}, "DD-PBE0": {"N": 0.36, "Rh": 1.64, "Si": 0.0}, "r²SCAN": {"N": 0.4, "Rh": 1.6, "Si": 0.0}, "PBEsol": {"N": 0.49, "Rh": 1.49, "Si": 0.01}}, "isotopes": {"¹⁰³Rh": {"I": "1/2", "γ/2π_MHz/T": -1.348, "natural_abundance_percent": 100.0, "tests_on_radicals": {"with pure d spin": {"all_electron_a_in_HSE06_MHz": 95.3, "VASP's_error_percent": {"HSE06": 2, "r²SCAN": 7, "PBEsol": 1}}}}, "¹⁴N": {"I": "1", "γ/2π_MHz/T": 3.078, "Q_barn": 0.02044, "natural_abundance_percent": 99.632, "tests_on_radicals": {"with s-like spin": {"all_electron_a_in_HSE06_MHz": 127, "VASP's_error_percent": {"HSE06": 2, "r²SCAN": 13, "PBEsol": 5}}, "with pure p spin": {"all_electron_a_in_HSE06_MHz": 26.2, "VASP's_error_percent": {"HSE06": 6, "r²SCAN": 67, "PBEsol": 22}}, "VASP's_error_in_b_in_HSE06_percent": 3}}, "²⁹Si": {"I": "1/2", "γ/2π_MHz/T": -8.465, "natural_abundance_percent": 4.6832, "tests_on_radicals": {"with s-like spin": {"all_electron_a_in_HSE06_MHz": -416, "VASP's_error_percent": {"HSE06": 1, "r²SCAN": -5, "PBEsol": 2}}, "with pure p spin": {"all_electron_a_in_HSE06_MHz": -145, "VASP's_error_percent": {"HSE06": 3, "r²SCAN": -15, "PBEsol": 8}}, "VASP's_error_in_b_in_HSE06_percent": -1}}}, "about_the_shells": "No symmetry was imposed on the runs. The approximate point group has those of the crystal's operations that keep the nearby atoms within 0.07 Å (0.2 Å in a flexible network, if its bonds match), and the main spins and their couplings within 15%, in HSE06 or on a mesh if one was run. Spins and tensors are averaged over it, since the supercell and its k-point often have less symmetry than the defect. Where they split like nuclei by more than that, the group found is too low. A shell is the nuclei of one element that lie about as far from the defect's middle and whose principal values match within about 5% of the largest, by symmetry or by chance. Its values are their mean, and its place, neighbours and axis are those of one of them. Only the defect's own atoms, those with the most spin and the most strongly coupled are given, and none that lies nearly as close to the defect's image in the next cell. The values are for one frozen structure, whose spin can be gathered on fewer atoms than ESR finds. A real centre that hops or tunnels between like distortions shows their average, and one on another of the host's sites may differ.", "approximate_point_group": "S6", "shells": [{"nucleus": "¹⁰³Rh", "count": 1, "role": "the defect's own and the one with the most spin in HSE06", "place_Å": "0.00 0.00 0.00", "neighbours": "6 N at 2.46 Å and 6 Si at 2.81 Å", "spin_on_each_atom": {"HSE06": 1.641, "DD-PBE0": 1.641, "r²SCAN": 1.599, "PBEsol": 1.494}, "spin_in_its_sphere_in_HSE06": {"s": 0.001, "p": -0.001, "d": 1.596}, "isotropic_a_MHz": {"HSE06": 74.0, "DD-PBE0": 75.8, "r²SCAN": 88.8, "PBEsol": 45.7}, "core's_part_of_a_in_HSE06_MHz": 15.6, "axial_b_MHz": {"HSE06": 8.18, "DD-PBE0": 8.17, "r²SCAN": 6.98, "PBEsol": 8.45}, "principal_values_in_HSE06_MHz": [90.3, 65.8, 65.8], "axis_of_b_in_HSE06": "0.00 0.00 1.00"}, {"nucleus": "¹⁴N", "count": 6, "place_Å": "-2.34 0.20 -0.73", "from_the_nearest_atom_with_the_most_spin_Å": 2.46, "neighbours": "3 Si at 1.76 Å and 1 Rh at 2.46 Å", "spin_on_each_atom": {"HSE06": 0.059, "DD-PBE0": 0.059, "r²SCAN": 0.065, "PBEsol": 0.076}, "spin_in_its_sphere_in_HSE06": {"s": 0.005, "p": 0.039}, "isotropic_a_MHz": {"HSE06": 7.03, "DD-PBE0": 7.02, "r²SCAN": 7.95, "PBEsol": 7.11}, "core's_part_of_a_in_HSE06_MHz": -1.46, "axial_b_MHz": {"HSE06": 1.83, "DD-PBE0": 1.83, "r²SCAN": 1.99, "PBEsol": 2.15}, "principal_values_in_HSE06_MHz": [10.7, 5.21, 5.19], "axis_of_b_in_HSE06": "0.98 -0.07 0.16", "quadrupole_coupling_eQVzz/h_MHz": {"HSE06": -1.4, "DD-PBE0": -1.41, "r²SCAN": -1.35, "PBEsol": -1.11}, "η_in_HSE06": 0.14}, {"nucleus": "²⁹Si", "count": 6, "place_Å": "0.20 -2.68 -2.20", "from_the_nearest_atom_with_the_most_spin_Å": 3.47, "neighbours": "4 N at 1.72 to 1.76 Å", "spin_on_each_atom": {"HSE06": 0.002, "DD-PBE0": 0.002, "r²SCAN": 0.002, "PBEsol": 0.003}, "spin_in_its_sphere_in_HSE06": {"d": 0.001}, "isotropic_a_MHz": {"HSE06": 1.63, "DD-PBE0": 1.62, "r²SCAN": 1.8, "PBEsol": 1.59}, "axial_b_MHz": {"HSE06": -0.31, "DD-PBE0": -0.31, "r²SCAN": -0.31, "PBEsol": -0.29}, "principal_values_in_HSE06_MHz": [2.05, 1.82, 1.0], "axis_of_b_in_HSE06": "-0.24 0.82 0.53"}, {"nucleus": "²⁹Si", "count": 6, "place_Å": "-2.46 1.15 0.74", "from_the_nearest_atom_with_the_most_spin_Å": 2.81, "neighbours": "4 N at 1.71 to 1.76 Å", "spin_on_each_atom": {"HSE06": -0.003, "DD-PBE0": -0.003, "r²SCAN": -0.003, "PBEsol": -0.002}, "spin_in_its_sphere_in_HSE06": {"p": -0.001}, "isotropic_a_MHz": {"HSE06": 0.69, "DD-PBE0": 0.67, "r²SCAN": 0.87, "PBEsol": 0.84}, "axial_b_MHz": {"HSE06": -0.56, "DD-PBE0": -0.56, "r²SCAN": -0.56, "PBEsol": -0.52}, "principal_values_in_HSE06_MHz": [1.26, 1.23, -0.43], "axis_of_b_in_HSE06": "0.88 -0.35 -0.32"}], "agreement_between_methods": {"about": "Each is against HSE06. The overlap is 1 − Σ|s − s′|/Σ(|s| + |s′|) over all atoms, and is 1 where their spins are the same. The counts and the mean are over the shells above that have a principal value of 5 MHz or more in HSE06, and the mean is of the changes' sizes, in the principal value whose axis lies nearest to that of HSE06's largest. DD-PBE0 has nearly HSE06's share of exact exchange in this host, so their agreement is little test.", "DD-PBE0": {"overlap_of_the_atoms'_spins": 1.0, "shells_with_the_same_sign_of_a": "2 of 2", "same_strongest_shell": true, "mean_change_in_the_largest_principal_value_percent": 1}, "r²SCAN": {"overlap_of_the_atoms'_spins": 0.98, "shells_with_the_same_sign_of_a": "2 of 2", "same_strongest_shell": true, "mean_change_in_the_largest_principal_value_percent": 13}, "PBEsol": {"overlap_of_the_atoms'_spins": 0.93, "shells_with_the_same_sign_of_a": "2 of 2", "same_strongest_shell": true, "mean_change_in_the_largest_principal_value_percent": 19}}, "host_crystal": {"space_group": "P6_3/m", "primitive_cell_Å": ["0.0000 0.0000 -2.9061", "3.8027 -6.5865 0.0000", "-7.6055 0.0000 0.0000"], "supercell_matrix": [[0, 2, 1], [0, 1, -1], [-4, -1, 0]], "nearest_image_Å": 13.2}, "run_times": ["a rough start in PBEsol or PBEsol+U, an HSE06 relaxation, and the couplings in HSE06 and then in the three other methods, in VASP (169 atoms): 4,277 s on 16 vCPUs (Intel Xeon)."]}